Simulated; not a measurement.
{"subject": "a clean grain boundary", "material": "Al (fcc)", "boundary": "Σ35 (513)[11-2] symmetric tilt boundary", "method": "Plane-wave PAW DFT in our DFT code, at 0 K, without vibrations or spin–orbit coupling. The cell is a periodic bicrystal of 44 atoms, with two equivalent boundaries about 15 Å apart. r²SCAN relaxed its atoms (to 0.01 eV/Å, from a shaken start in place of the program's test for saddles) and its third vector, with the other two held at r²SCAN's bulk lattice. The boundary's energy is the bicrystal's excess over the perfect crystal, on the same k-points in the plane. The work of separation is the energy to part one boundary into two faces in the same repeat, so it has no plastic work and no larger reconstruction. The faces are as the cut leaves them, and may keep part of the boundary. r²SCAN relaxed the faces on a coarser mesh, and their energy is on the bicrystal's. The values in PBEsol and RPBE are single points on r²SCAN's structures, scaled evenly to each method's own bulk volume. The bicrystal's mesh has 176 k-points, a Gaussian smearing of 0.15 eV is extrapolated to none, and the smooth cutoff's middle is 450 eV in r²SCAN, 450 eV in PBEsol and 450 eV in RPBE. The search for lower electronic states was on for these energies.", "search": "Potentials only proposed the structures. 3,549 trials, many with annealing, varied the grains' slide and the boundary's number of atoms, in repeats of up to 3 coincidence cells. Most ran on the learned potential NEP89, and the learned potential PET-MAD ranked the best. The first two searches, which were independent, ended on the same energy. r²SCAN relaxed 3 candidates, and this is the lowest that ended soundly, or the simplest within 0.003 J/m² plus 0.7% of it. The cut is the weakest that the potential found among 18 flat and wavy ones.", "lab_check": "This sort missed its lab check, of clean boundaries in metals. The median of three of our higher-energy boundaries stood for a polycrystal. The energies were measured hot, and ours are at 0 K. Works of separation are unchecked.", "our_tests": "These are of samples from all our crystals. Of 62 boundaries searched again, about three times as long and from other seeds, 4 fell by 3 to 5% in energy and no other by over 1%. In 30, grains 1.7 times as thick changed the energy by 1.3% on average (at most 6.5%), and the excess volume by 0.03 Å (10% of its mean). Relaxing 13 again, with no symmetry and the program's own tolerances and test for saddles, left 12 within 0.5%, while one grain of the other transformed. On six, VASP's r²SCAN was within 3% of our DFT code's in the work of separation, and in the energy within 4%, or 0.003 J/m² for a twin of 0.02.", "geometry": {"relation": "The upper grain is the lower one turned by 180° about the boundary's normal.", "disorientation_deg": 34.0, "lower_grain's_directions": {"x": "[11-2]", "y": "[-5 13 4]"}, "r²SCAN_lattice_constants_A": [3.995, 3.995, 3.995], "in_series": ["symmetric tilt about [11-2], at 122.9° (the tilt angle, which is 0° on (1-10))"]}, "boundary_energy_J_m2": {"r²SCAN": 0.581, "PBEsol": 0.481, "RPBE": 0.429}, "work_of_separation_J_m2": {"r²SCAN": 1.68, "PBEsol": 1.85, "RPBE": 1.39}, "agreement": "The methods agree on the sign of the boundary's energy, and span 26% of r²SCAN's value. The methods agree on the sign of the work of separation, and span 27% of r²SCAN's value.", "r²SCAN_plain_faces": {"about": "r²SCAN relaxed the perfect crystal's slab, 14 Å thick or more and in its smallest repeat, at the flat cut on this plane that the potential found weakest. Where the grains' planes differ, it's the mean of their two slabs. The work to those faces is the work of that cleaving less the boundary's energy.", "work_of_cleaving_the_perfect_crystal_J_m2": 2.25, "work_of_separation_to_those_faces_J_m2": 1.67}, "r²SCAN_form": {"about": "A bond joins atoms within 3.41 Å. An atom is disturbed if its nearest shells, of twelve or more atoms, lie, as a root mean square, over a tenth of the shortest bond from their places in either grain. A hole's radius is the distance from its middle to the nearest nucleus. Counts are for one boundary.", "excess_volume_A3_per_A2": 0.38, "repeat_in_coincidence_cells": 1, "repeat's_area_A2": 23.6, "the_boundary's_plane_is": "a mirror", "disturbed_atoms_per_nm2": 25.4, "net_bonds_missing_per_nm2": 8.5, "bonds_cut_in_separation_per_nm2": 46.6, "shortest_distances_A": {"bicrystal": {"Al–Al": 2.63}, "bulk": {"Al–Al": 2.82}}, "roomiest_hole's_radius_A": {"bicrystal": 2.17, "bulk": 2.0}}, "r²SCAN_sites": {"about": "The 6 most disturbed of the boundary's unlike sites, and then the bulk's.", "columns": ["element", "height_over_the_boundary_A", "in_each_repeat", "bonds", "shortest_bond_A", "mean_bond_A", "voronoi_volume_A3"], "rows": [["Al", 0.0, 1, 10, 2.69, 2.76, 16.3], ["Al", 0.0, 1, 14, 2.78, 3.06, 19.0], ["Al", 1.31, 2, 11, 2.63, 2.8, 16.1], ["Al", 1.77, 2, 11, 2.73, 2.87, 17.5], ["Al", 2.58, 2, 12, 2.69, 2.85, 16.1], ["Al", 3.17, 2, 12, 2.72, 2.86, 16.5], ["Al", "bulk", null, 12, 2.82, 2.82, 15.9]]}, "r²SCAN_other_forms": [{"repeat_in_coincidence_cells": 3, "boundary_energy_J_m2": 0.701, "excess_volume_A3_per_A2": 0.4}], "r²SCAN_structure": {"about": "The relaxed bicrystal, in Cartesian Å. One boundary lies at z = 15.24, and the other at about 0.", "cell": [[4.892, 0.0, 0.0], [-0.815, 4.824, 0.0], [0.0, 0.0, 30.48]], "atoms": ["Al 0.78 0.81 0.00", "Al 3.18 2.20 0.00", "Al 2.45 4.56 1.31", "Al 0.05 3.30 1.77", "Al 2.42 2.06 2.58", "Al 0.03 0.84 3.17", "Al 1.62 4.41 3.93", "Al 4.09 3.18 4.54", "Al 1.63 1.93 5.27", "Al 4.09 0.69 5.90", "Al 0.81 4.27 6.62", "Al 3.27 3.03 7.27", "Al 0.81 1.79 7.97", "Al 3.27 0.55 8.62", "Al -0.01 4.13 9.34", "Al 2.45 2.89 9.97", "Al -0.01 1.65 10.70", "Al 2.46 0.41 11.31", "Al 4.05 3.98 12.07", "Al 1.66 2.76 12.66", "Al 4.03 1.52 13.47", "Al 1.63 0.27 13.93", "Al 3.30 4.01 15.24", "Al 0.89 2.62 15.24", "Al 1.63 0.27 16.55", "Al 4.03 1.52 17.01", "Al 1.66 2.76 17.82", "Al 4.05 3.98 18.41", "Al 2.46 0.41 19.17", "Al -0.01 1.65 19.78", "Al 2.45 2.89 20.51", "Al -0.01 4.13 21.14", "Al 3.27 0.55 21.86", "Al 0.81 1.79 22.51", "Al 3.27 3.03 23.21", "Al 0.81 4.27 23.86", "Al 4.09 0.69 24.58", "Al 1.63 1.93 25.21", "Al 4.09 3.18 25.94", "Al 1.62 4.41 26.55", "Al 0.03 0.84 27.31", "Al 2.42 2.06 27.90", "Al 0.05 3.30 28.71", "Al 2.45 4.56 29.17"]}, "run_times": ["search for the boundary's low forms, on the learned potential NEP89 (in LAMMPS) and the learned potential PET-MAD, 2 runs: 329 to 855 s each on 16 vCPUs (Intel Xeon).", "r²SCAN relaxation of the bulk, in our DFT code (1 atoms): 8 s on 16 vCPUs (AMD EPYC).", "r²SCAN relaxation of one form of the boundary, with single points of it and of the perfect crystal, in our DFT code, 3 runs (40 to 128 atoms): 96 to 508 s each on 16 vCPUs (Intel Xeon).", "r²SCAN single points of the bicrystal and the perfect crystal, in our DFT code (44 atoms): 206 s on 16 vCPUs (Intel Xeon).", "search for the weakest cut, on the learned potential PET-MAD (44 atoms): 65 s on 16 vCPUs (Intel Xeon).", "r²SCAN relaxation and single point of the cleaved cell, in our DFT code (44 atoms): 343 s on 16 vCPUs (Intel Xeon).", "PBEsol relaxation of the bulk, in our DFT code (1 atoms): 8 s on 16 vCPUs (AMD EPYC).", "PBEsol single points of the bicrystal and the perfect crystal, in our DFT code (44 atoms): 79 s on 16 vCPUs (Intel Xeon 6975P-C).", "PBEsol single point of the cleaved cell, in our DFT code (44 atoms): 334 s on 16 vCPUs (Intel Xeon).", "RPBE relaxation of the bulk, in our DFT code (1 atoms): 9 s on 16 vCPUs (AMD EPYC).", "RPBE single points of the bicrystal and the perfect crystal, in our DFT code (44 atoms): 82 s on 16 vCPUs (Intel Xeon 6975P-C).", "RPBE single point of the cleaved cell, in our DFT code (44 atoms): 149 s on 16 vCPUs (Intel Xeon 6975P-C).", "r²SCAN single points of the bicrystal and the perfect crystal, in our DFT code (128 atoms): 250 s on 32 vCPUs (AMD EPYC 9755).", "search for the perfect crystal's weakest flat cut, on the learned potential PET-MAD (21 atoms): 21 s on 8 vCPUs (AMD EPYC).", "r²SCAN relaxation and single point of the cleaved cell, in our DFT code (21 atoms): 152 s on 8 vCPUs (Intel Xeon)."]}